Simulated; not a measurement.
{"formula": "Rb3In2Bi3", "space_group": "Cmcm", "property": "electric field gradients and quadrupole couplings", "method": {"name": "r²SCAN+rVV10", "program": "dft", "known_error": "In our tests on 74 crystals, 83 quadrupole couplings of various elements lay typically 10% from the measured ones, and within 25% four times in five, though small ones can be far off."}, "notes": ["The gradients are for atoms at rest. Vzz is the tensor's principal value of largest size. A coupling is the size of eQVzz/h, for the isotope's tabulated quadrupole moment Q (Stone, IAEA, INDC(NDS)-0833, 2021, and for Bi arXiv:2503.19488). A site's number counts its element's sites in the structure's order. The gradients are calculated with harder PAW data than usual, which can change the gradients at elements other than Bi by about a tenth.", "Spin–orbit coupling is left out, which can move the gradients at and beside In and Bi. In our tests it moved some heavy elements' by next to nothing, and Bi's in Bi₂Se₃ by over half."], "caution": "Some of these results are doubtful; see the notes after them.", "structure": {"cell": {"a": 4.997, "b": 14.362, "c": 17.04}, "sites": [["Rb", "4c", 0, 0.1477, 0.25], ["Rb", "8f", 0, 0.4366, 0.1099], ["In", "8f", 0, 0.2602, 0.5952], ["Bi", "4c", 0, 0.8424, 0.25], ["Bi", "8f", 0, 0.1323, 0.0454]], "relaxed_in": "r²SCAN+rVV10", "starting_structure": "a calculated one from the Alexandria database"}, "values": {"sites": {"Rb1": {"Vzz_1e21_V_per_m2": -3.08, "asymmetry": 0.84, "isotope": "87Rb", "quadrupole_coupling_size_MHz": 9.93, "highest_NQR_line_MHz": 5.51}, "Rb2": {"Vzz_1e21_V_per_m2": 3.75, "asymmetry": 0.09, "isotope": "87Rb", "quadrupole_coupling_size_MHz": 12.1, "highest_NQR_line_MHz": 6.05}, "In": {"Vzz_1e21_V_per_m2": 2.98, "asymmetry": 0.05, "isotope": "115In", "quadrupole_coupling_size_MHz": 55.7, "highest_NQR_line_MHz": 9.28}, "Bi1": {"Vzz_1e21_V_per_m2": -94.0, "asymmetry": 0.33, "Vzz_axis": "along a", "isotope": "209Bi", "quadrupole_coupling_size_MHz": 960, "highest_NQR_line_MHz": 159}, "Bi2": {"Vzz_1e21_V_per_m2": -26.3, "asymmetry": 0.38, "Vzz_axis": "at 35° to its shortest bond (to In)", "isotope": "209Bi", "quadrupole_coupling_size_MHz": 269, "highest_NQR_line_MHz": 44.3}}}, "ground_state": {"method": "r²SCAN+rVV10", "program": "dft", "energy_above_hull_meV_per_atom": 14, "magnetic_order": "none"}, "notes_on_the_results": {"notes": ["By Löwdin's projections, Bi1's p orbital along the axis of Vzz holds 1.67 electrons, and the two across it 1.17 each on average; Bi2's p orbital along the axis of Vzz holds 1.34 electrons, and the two across it 1.19 each on average. These counts move charge from anions to cations, so they compare only between sites with like neighbours, and to about 0.03 electron. In our tests such counts followed large changes of a gradient, but not always those of about 10%.", "At Rb1, Rb2 and In, a coarser mesh of k-points may change the gradient by up to a quarter, or by 0.04 × 10²¹ V/m² where it is small.", "Where the asymmetry is near 1, Vzz's sign and axis say little.", "The remaining notes are on the crystal's structure and ground state.", "The ground state's bands, in r²SCAN+rVV10, touch or overlap only slightly, and that functional can close a real gap.", "Spin–orbit coupling takes the ground state's density of states at the Fermi level from 0.06 to 0.03 per eV per atom."]}, "run_times": {"this_property": ["r²SCAN+rVV10 single point with electric field gradients, 2 runs (16 atoms, 800 eV cutoff): 64 s (180 k-points) and 2.0 min (324 k-points) on 16 vCPUs (Intel Xeon).", "r²SCAN+rVV10 single point (16 atoms, 180 k-points): 16 s on 16 vCPUs (AMD EPYC).", "Together these used 54 vCPU-minutes."]}}